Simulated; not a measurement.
{"formula": "Zn2SnO4", "space_group": "Cmmm", "property": "infrared spectrum", "method": {"name": "r²SCAN, from the harmonic vibrations at Γ and the Born charges", "program": "dft", "known_error": "In our tests of r²SCAN on 200 measured infrared and Raman lines of 41 crystals, half of the frequencies were within 1.6% and nine in ten within 7%, soft ones worst, but no intensity was compared with a measurement."}, "notes": ["Only a few kinds of bond are examined in naming a mode's motion, so it may also stretch others.", "The lines are at their harmonic, transverse frequencies. Stability away from Γ wasn't calculated. Intensities are areas, averaged over directions and for a mole of the formula as it's written. A relative one has the largest as 100, and is null where symmetry forbids the line. Brackets give the direction of the field that is absorbed. Only the main shares of the kinetic energy are given.", "The values leave out spin–orbit coupling.", "The remaining notes are on the crystal's structure and ground state.", "The gap of an oxide of Zn, Cd, In or tetravalent Sn in r²SCAN is often half the real one."], "caution": "Some of these results are doubtful; see the notes after them.", "structure": {"cell": {"a": 5.701, "b": 8.912, "c": 3.222}, "sites": [["Zn", "4i", 0, 0.163, 0], ["Sn", "2c", 0.5, 0, 0.5], ["O", "4g", 0.2533, 0, 0], ["O", "4j", 0, 0.2759, 0.5]], "relaxed_in": "r²SCAN", "starting_structure": "a guess, made by putting other elements into another crystal's structure, and relaxing or resizing it with learned potentials"}, "values": {"infrared_active_lines": 9, "strongest_line_cm-1": 387, "its_intensity_km_per_mol": 1069, "total_intensity_km_per_mol": 4172, "highest_polar_longitudinal_frequency_cm-1": 733, "lines": [{"frequency_cm-1": 75, "symmetry": "B3g", "relative_intensity": null, "raman_active": true, "kinetic_energy": "Zn 84%, O 16%"}, {"frequency_cm-1": 93, "symmetry": "B3u (∥ a)", "relative_intensity": 44, "raman_active": false, "kinetic_energy": "O 71%, Zn 28%"}, {"frequency_cm-1": 119, "symmetry": "B1g", "relative_intensity": null, "raman_active": true, "kinetic_energy": "Zn 95%"}, {"frequency_cm-1": 138, "symmetry": "B1u (∥ c)", "relative_intensity": 1, "raman_active": false, "kinetic_energy": "Sn 51%, Zn 41%"}, {"frequency_cm-1": 242, "symmetry": "Ag", "relative_intensity": null, "raman_active": true, "kinetic_energy": "Zn 97%"}, {"frequency_cm-1": 243, "symmetry": "B3u (∥ a)", "relative_intensity": 0, "raman_active": false, "kinetic_energy": "Sn 51%, Zn 30%, O 20%"}, {"frequency_cm-1": 259, "symmetry": "B2u (∥ b)", "relative_intensity": 6, "raman_active": false, "kinetic_energy": "Zn 54%, Sn 42%"}, {"frequency_cm-1": 276, "symmetry": "B1g", "relative_intensity": null, "raman_active": true, "kinetic_energy": "O 95%"}, {"frequency_cm-1": 366, "symmetry": "B2g", "relative_intensity": null, "raman_active": true, "kinetic_energy": "O 100%", "motion": "stretches Sn–O"}, {"frequency_cm-1": 387, "symmetry": "B1u (∥ c)", "relative_intensity": 100, "raman_active": false, "kinetic_energy": "O 84%", "motion": "stretches Sn–O"}, {"frequency_cm-1": 402, "symmetry": "B2u (∥ b)", "relative_intensity": 81, "raman_active": false, "kinetic_energy": "O 84%", "motion": "stretches Zn–O"}, {"frequency_cm-1": 411, "symmetry": "B3u (∥ a)", "relative_intensity": 78, "raman_active": false, "kinetic_energy": "O 88%", "motion": "stretches Sn–O and Zn–O"}, {"frequency_cm-1": 426, "symmetry": "B1g", "relative_intensity": null, "raman_active": true, "kinetic_energy": "O 99%", "motion": "stretches Zn–O"}, {"frequency_cm-1": 505, "symmetry": "Ag", "relative_intensity": null, "raman_active": true, "kinetic_energy": "O 98%", "motion": "stretches Zn–O and Sn–O"}, {"frequency_cm-1": 557, "symmetry": "B3g", "relative_intensity": null, "raman_active": true, "kinetic_energy": "O 84%, Zn 16%", "motion": "stretches Zn–O"}, {"frequency_cm-1": 575, "symmetry": "B1u (∥ c)", "relative_intensity": 35, "raman_active": false, "kinetic_energy": "O 88%", "motion": "stretches Zn–O"}, {"frequency_cm-1": 659, "symmetry": "B2u (∥ b)", "relative_intensity": 45, "raman_active": false, "kinetic_energy": "O 93%", "motion": "stretches Sn–O"}, {"frequency_cm-1": 660, "symmetry": "Ag", "relative_intensity": null, "raman_active": true, "kinetic_energy": "O 100%", "motion": "stretches Sn–O and Zn–O"}]}, "ground_state": {"method": "r²SCAN", "program": "dft", "energy_above_hull_meV_per_atom": 51, "magnetic_order": "none"}, "notes_on_the_results": {"notes": ["By symmetry, the optical modes are 3Ag + 3B1g + B2g + 2B3g, seen in Raman spectra alone; and 3B1u + 3B2u + 3B3u, seen in infrared spectra alone.", "The second strongest line, at 402 cm⁻¹, is 81% as strong as the strongest, so a small error could make them change places.", "The Born charges, as means over directions and each element's atoms, are 2.21 for Zn, 3.97 for Sn and −2.10 for O. A line's dipole needn't follow from the mean Born charges, since their principal values run from −2.63 to −1.33 for O.", "The remaining notes are on the crystal's structure and ground state.", "Another structure of this formula, one from the Materials Project in space group Imma, lies 32 meV per atom below the crystal."]}, "run_times": {"this_property": ["r²SCAN DFPT Γ-point phonons, permittivity and Born charges with their ground state (7 atoms, 288 k-points, further k-points of its own for the field's response): 37 s on 16 vCPUs (AMD EPYC)."]}}